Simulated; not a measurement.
{"formula": "Cs3ScU2Te6", "space_group": "C2/m", "property": "electric field gradients and quadrupole couplings", "method": {"name": "r²SCAN+rVV10", "program": "dft", "known_error": "In our tests on 74 crystals, none a known magnet or with a U, 83 quadrupole couplings lay typically 10% from the measured ones, but small ones can be far off, and in four salts with nearly degenerate d orbitals Fe's Mössbauer splittings were mostly 1.6 to 3 times too large."}, "notes": ["The gradients are for atoms at rest. Vzz is the tensor's principal value of largest size. A coupling is the size of eQVzz/h, for the isotope's tabulated quadrupole moment Q (Stone, IAEA, INDC(NDS)-0833, 2021). A site's number counts its element's sites in the structure's order.", "Spin–orbit coupling is left out, which can move the gradients at and beside U and Te. In our tests it moved some heavy elements' by next to nothing, and Bi's in Bi₂Se₃ by over half.", "The gradients are those of the magnetic state, whose order, uneven filling of the orbitals or slight distortion can give a site a gradient or an asymmetry that the structure's symmetry forbids. Where it makes a site's atoms differ, the largest is given. An NQR line leaves out the hyperfine field of that order, which would split it.", "The remaining notes are on the crystal's structure and ground state.", "A partly filled 5f shell has several states in r²SCAN, and a calculation can end in one that is up to 0.1 eV per atom above the lowest, with another gap and another ranking of the magnetic orders.", "The ground state's moments on uranium are the spins alone, without the orbital moments that spin–orbit coupling brings. The real moments on uranium, and their order, may be quite different, or they may vanish.", "With spin–orbit coupling a gap in r²SCAN+rVV10 is usually too narrow, so it needn't be nearer the real one than the gap without.", "r²SCAN+rVV10 can choose the wrong magnetic order, or give one to a crystal that really has none."], "caution": "The crystal's structure or ground state is in some doubt; see the notes after the results.", "values": {"sites": {"Cs1": {"Vzz_1e21_V_per_m2": -10.6, "asymmetry": 0.02, "isotope": "133Cs", "quadrupole_coupling_size_MHz": 0.883, "highest_NQR_line_MHz": 0.189}, "Cs2": {"Vzz_1e21_V_per_m2": -10.4, "asymmetry": 0.04, "isotope": "133Cs", "quadrupole_coupling_size_MHz": 0.86, "highest_NQR_line_MHz": 0.184}, "Sc": {"Vzz_1e21_V_per_m2": -0.35, "asymmetry": 0.73, "Vzz_axis": "at 50° to its shortest bond (to Te)", "isotope": "45Sc", "quadrupole_coupling_size_MHz": 1.86, "highest_NQR_line_MHz": 0.376}, "U": {"Vzz_1e21_V_per_m2": null}, "Te1": {"Vzz_1e21_V_per_m2": 7.17, "asymmetry": 0.07}, "Te2": {"Vzz_1e21_V_per_m2": 6.92, "asymmetry": 0.03}}}, "structure": {"cell": {"a": 7.856, "b": 13.6, "c": 9.23, "beta": 106.5}, "sites": [["Cs", "2a", 0, 0, 0], ["Cs", "4g", 0, 0.3269, 0], ["Sc", "2d", 0, 0.5, 0.5], ["U", "4h", 0, 0.1659, 0.5], ["Te", "4i", 0.2494, 0, 0.6937], ["Te", "8j", 0.221, 0.3423, 0.6903]], "relaxed_in": "r²SCAN+rVV10", "starting_structure": "a calculated one from the Alexandria database"}, "ground_state": {"method": "r²SCAN+rVV10", "program": "dft", "energy_above_hull_meV_per_atom": 0, "magnetic_order": "ferromagnetic", "kind_of_order_is_decided_in_this_method": false}, "notes_on_the_results": {"notes": ["In 10²¹ V/m², Vzz comes out as +3.22 (asymmetry 0.20) at U. That isn't given as a value, since the f shell may be partly filled, and this calculation can't be relied on for which of its orbitals are filled.", "The remaining notes are on the crystal's structure and ground state.", "The magnetic order is undecided, since the states that were compared may fill their orbitals differently.", "In r²SCAN+rVV10, a gap as narrow as this crystal's is often half the real one, or less."]}, "run_times": {"this_property": ["r²SCAN+rVV10 single point with electric field gradients (12 atoms, 100 k-points, spin-polarised): 23 min on 16 vCPUs (Intel Xeon)."]}}